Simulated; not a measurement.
{"step": "Ir(EtCp)(chd)* + H* → Ir(chd)* + EtCpH*", "abbreviations": {"EtCpH": "1-ethylcyclopentadiene, C7H10", "EtCp": "ethylcyclopentadienyl, C7H9", "chd": "1,3-cyclohexadiene, C6H8"}, "face": "Ir(111)", "about": "Part of a network of reactions for the thermal atomic layer deposition of Ir on itself. The slab was cut from the crystal at rev-vdW-DF2's lattice (a = 3.859 Å), and is 11.1 Å thick, with its lowest 67% of atoms held. In rev-vdW-DF2's tests of this slab with Cl, CO and an adatom, a finer k-mesh than the energies' moved an energy of adsorption by up to 0.02 eV (1.0%), a wider cell (where the site was the same) by 0.05 eV (2.3%), and more held layers by 0.06 eV (2.9%), where the percentages are of those energies' mean size.", "method": "Plane-wave PAW DFT in our DFT code. rev-vdW-DF2 made the structures and vibrations, from starts that learned potentials proposed, and r²SCAN+rVV10, optB88-vdW and RPBE are single points on those structures. optB88-vdW is close kin to rev-vdW-DF2, so their agreement shows little, and RPBE has no dispersion, so it binds large fragments too weakly. A star marks what is adsorbed. Each fragment is alone in its cell on a clean face, where a film that grows is crowded and rough. Energies are electronic, with no zero-point energy unless they say so. The slab is Ir150, with its lowest 100 atoms held, in a cell of 1.61 nm² by 32.5 Å, with a dipole correction. Its k-mesh is 2×2 shifted for structures and 3×3 shifted for energies, which are extrapolated from a Gaussian smearing of 0.2 eV. Each energy had a search for lower electronic states. rev-vdW-DF2's also tested for a magnet, and the other methods have spin only where it found one. Wavenumbers are with the slab held still, so by the reduced mass the stretch of a bond to one of its atoms is too low, by up to about half where that atom is much the lighter. Reactants and products are each at their lowest found, and apart, from runs that aren't among those timed here. For a metal complex that any cycle doses, a whole silane, H2, O2, O3 and N2O, that is only among the forms in which it lands from the gas. Atoms count as bonded within 1.22 times the sum of their covalent radii plus 0.1 Å, and hollows of different stacking aren't told apart.", "search": "The learned potential PET-MAD began 64 scans, and refined the lowest. Another learned potential climbed from 32 copies of the lowest tops. DFT tried 3 of the lowest paths, and a lower one may exist. Moves between sites and conformers are taken to be faster than the step. One calculator jumped between all these structures, which is the likely cause of any warning on its trajectory's energy.", "known_errors": ["Against 15 barriers of small molecules on Ru, Rh, Ir and NiAl, derived from measurements (three are those of functionals that match molecular beams, one of them RPBE), the mean absolute error was 0.41 eV (46% of the mean size) in rev-vdW-DF2, 0.50 (55%) in r²SCAN+rVV10, 0.35 (39%) in optB88-vdW and 0.16 (18%) in RPBE. On average rev-vdW-DF2 put the 7 from the gas 0.56 eV (77%) too low, the 5 splittings on the surface 0.29 eV (31%) too low and the 3 recombinations 0.28 eV (22%) too high. In rev-vdW-DF2, 29 differences between them of over 0.2 eV (0.87 on average) were 58% off, and 86% had the right sign. So rev-vdW-DF2 missed our pass mark (0.2 eV and 25%, with differences under 50% off and 85% right in sign). RPBE met it. Trends between faces are barely tested. No measured case had a halogen, a precursor or a large ligand, or was on Mo or a silicide.", "In all 26 whole reactions that were checked against tabulated enthalpies (of metal halides, carbonyls and RuO₄), all four methods put the way from the gaseous precursor to the film too far uphill, by a mean 1.6 to 1.9 eV a molecule (47% to 57% of the mean size). Their spread doesn't show this error, and how it's shared among the steps is unknown.", "A random 162 steps were searched again on PET-MAD alone, about three times as hard and from another seed. In rev-vdW-DF2 its top was over 0.1 eV lower (about 14% of a typical barrier) in 24, and that much higher in 11. Only 10 of the lower ones were converged saddles that lead to the products, and those were at most 0.5 eV lower.", "As a test of the program alone, VASP made r²SCAN+rVV10 single points on the same structures for 1099 steps of smaller fragments without spin. Its barriers differed from our DFT code's by a mean 0.004 eV (0.6% of their mean size), and by at most 0.03."], "outcome": "On the lowest proposed path DFT couldn't converge this step's saddle, so the barrier is only an estimate, which may be too high or too low. The top is no stationary point: DFT relaxed it with its reacting coordinates held where PET-MAD's path was highest, and with springs on any other bond within the adsorbate that was about to part. Its distances from the slab were held too, as a first relaxation slid away from that point or was otherwise unsound. ", "reaction_energy_eV": {"rev-vdW-DF2": -2.5, "r²SCAN+rVV10": -2.63, "optB88-vdW": -2.42, "RPBE": -1.89, "range": "0.74 eV, 31% of their mean size (0.21 eV without RPBE)", "signs": "agree"}, "in_rev-vdW-DF2": {"apart": {"Ir(EtCp)(chd)*": "C to 1 Ir", "H*": "H to 1 Ir", "Ir(chd)*": "Ir to 3 Ir", "EtCpH*": "C to 1 Ir (×4)"}, "at_the_top": {"bonds_to_the_slab_Å": {"C14–Ir(s)": [2.13], "C16–Ir(s)": [2.21], "H32–Ir(s)": [1.86, 1.9, 1.9]}, "own_bonds_Å": {"C2–C6": 1.53, "C6–C9": 1.49, "C9–C10": 1.38, "Ir1–C12": 2.14, "C10–C12": 1.44, "Ir1–C14": 2.29, "C12–C14": 1.49, "Ir1–H15": 1.83, "C14–H15": 1.2, "C9–C16": 1.46, "C14–C16": 1.51, "Ir1–C18": 2.12, "Ir1–C20": 2.14, "C18–C20": 1.44, "Ir1–C22": 2.12, "C20–C22": 1.44, "C22–C24": 1.52, "C24–C27": 1.54, "Ir1–C30": 2.13, "C18–C30": 1.43, "C27–C30": 1.52}, "bader_charge_e": 0.05, "bader_charges_e": {"Ir1": 0.41, "C2": 0.02, "C6": 0.05, "C9": -0.02, "C10": -0.02, "C12": -0.17, "C14": -0.2, "C16": -0.1, "C18": -0.1, "C20": -0.09, "C22": -0.05, "C24": 0.06, "C27": 0.06, "C30": -0.06}, "work_function_eV": {"clean": 5.75, "with_it": 4.41}, "d_band_centre_of_the_bonded_atoms_when_clean_eV": -2.13, "largest_move_of_a_slab_atom_Å": 0.19, "wavenumbers_cm-1": "21i 18 33 40 48 55 60 90 113 128 135 179 203 230 257 273 363 379 384 398 429 458 505 556 571 579 605 618 625 693 702 719 745 779 787 823 827 837 846 863 864 889 910 926 935 968 992 998 1002 1006 1037 1047 1053 1072 1096 1123 1159 1165 1178 1207 1225 1232 1239 1260 1294 1298 1313 1330 1356 1379 1387 1401 1409 1430 1435 1438 1440 1443 1475 2064 2811 2907 2917 2925 2930 2950 2957 2967 2981 2985 3010 3034 3048 3078 3089 3091"}}, "notes": ["Ir(EtCp)(chd)* is taken as it lands from the gas, with no full bond from its Ir to the slab. A form with one may be much lower, and may be the one in which it lands on another face.", "Whatever has over nine atoms other than H is in a wider cell than the rest. Each energy is taken against its own cell's clean slab."], "run_times": ["a search for a fragment's poses with the learned potential PET-MAD (181 atoms): 1,815 s on 16 vCPUs (AMD EPYC).", "a search for a step's saddles with the learned potential PET-MAD (182 atoms): 10,996 s on 16 vCPUs (AMD EPYC).", "rev-vdW-DF2 search for a saddle and its ends in our DFT code, with the learned potential PET-MAD choosing the steps (182 atoms): 22,290 s on 16 vCPUs (AMD EPYC).", "rev-vdW-DF2 relaxation of a slab in our DFT code (150 atoms): 177 s on 16 vCPUs (AMD EPYC).", "a run of our DFT code that needed more memory, 2 runs (150 to 182 atoms): 257 to 373 s each on 16 vCPUs (AMD EPYC).", "rev-vdW-DF2 single point on a slab in our DFT code, with a search for lower electronic states, 2 runs (150 to 182 atoms): 979 to 1,233 s each on 32 vCPUs (AMD EPYC).", "r²SCAN+rVV10 single point on a slab in our DFT code, with a search for lower electronic states, 2 runs (150 to 182 atoms): 796 to 1,368 s each on 16 vCPUs (AMD EPYC).", "optB88-vdW single point on a slab in our DFT code, with a search for lower electronic states, 2 runs (150 to 182 atoms): 234 to 427 s each on 16 vCPUs (AMD EPYC).", "RPBE single point on a slab in our DFT code, with a search for lower electronic states, 2 runs (150 to 182 atoms): 158 to 345 s each on 16 vCPUs (AMD EPYC, Intel Xeon).", "rev-vdW-DF2 single point on a slab in our DFT code, with a search for lower electronic states (150 atoms): 92 s on 16 vCPUs (AMD EPYC).", "searches for saddles and their ends with a learned potential, and not DFT (182 atoms): 37 s on one shared H100.", "rev-vdW-DF2 relaxation of a held top in our DFT code, with the learned potential PET-MAD choosing the steps (182 atoms): 398 s on 16 vCPUs (AMD EPYC).", "rev-vdW-DF2 force constants of an adsorbate by finite differences in our DFT code, 6 runs (182 atoms): 2,525 to 3,367 s each on 16 vCPUs (AMD EPYC)."]}